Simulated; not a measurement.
{"formula": "PdPt7Cu4", "space_group": "P-3m1", "property": "relaxed structure and formation energy", "method": {"name": "r²SCAN", "program": "dft", "known_error": "On alloys and other crystals with few anions or none in our tests, it missed measured formation enthalpies by 0.05 eV per atom and volumes by 1.5% on average. Its competing phases and elements may have used any of our builds. Put on one zero, their energies agreed within 0.13 meV per atom in nine of ten, but about one magnetic run in fifty ended in another state."}, "notes": ["A learned potential took the relaxation's first steps, and DFT finished it. No distortion of lower symmetry was looked for, except any that an order of spins or orbitals brings, so the crystal may be unstable against one.", "The values with spin–orbit coupling rest on a further run, with no atom moved and the spins started along c. All the others leave it out.", "The hull is built from a list of measured and predicted phases of these elements, in the same method. Most of those were relaxed by a learned potential and then loosely by DFT, which in a few left the potential's cell as it was.", "In our tests the cohesive energies of 22 transition metals missed by 0.4 eV per atom on average, and a compound carries its elements' errors in proportion.", "The states at the Fermi level are averaged over about 0.1 eV.", "A label such as Pt1 counts that element's sites, in the structure's order.", "The formation energy is relative to fcc Pd (ferromagnetic in r²SCAN, unlike the real metal; the moments lower that metal by about 10 meV per Pd atom), fcc Pt and fcc Cu.", "Our list of phases has no other structure of this formula, so none was compared."], "caution": "Some of these results are doubtful; see the notes after them.", "structure": {"cell": {"a": 2.725, "c": 26.423}, "sites": [["Pd", "1a", 0, 0, 0], ["Pt", "1b", 0, 0, 0.5], ["Pt", "2c", 0, 0, 0.2482], ["Pt", "2d", "1/3", "2/3", 0.0888], ["Pt", "2d", "1/3", "2/3", 0.34], ["Cu", "2d", "1/3", "2/3", 0.5804], ["Cu", "2d", "1/3", "2/3", 0.8315]], "relaxed_in": "r²SCAN", "before_relaxation": {"source": "a calculated one from the Alexandria database", "space_group": "P-3m1", "cell": {"a": 2.749, "c": 26.744}, "sites": [["Pd", "1a", 0, 0, 0], ["Pt", "1b", 0, 0, 0.5], ["Pt", "2c", 0, 0, 0.2483], ["Pt", "2d", "1/3", "2/3", 0.0885], ["Pt", "2d", "1/3", "2/3", 0.3394], ["Cu", "2d", "1/3", "2/3", 0.5807], ["Cu", "2d", "1/3", "2/3", 0.8316]]}}, "values": {"formation_energy_eV_per_atom": -0.13, "energy_above_hull_meV_per_atom": 19, "cohesive_energy_eV_per_atom": 5.08, "band_gap_eV": 0.0, "states_at_fermi_level_per_eV_per_atom": 0.92, "unenhanced_sommerfeld_coefficient_mJ_per_K2_per_mol_of_atoms": 2.18, "density_g_per_cm3": 16.87, "volume_Å3_per_atom": 14.16, "magnetic_order": "ferromagnetic", "kind_of_order_is_decided_in_this_method": false, "net_moment_μB_per_formula_unit": 0.6, "formation_energy_with_spin_orbit_eV_per_atom": -0.123, "band_gap_with_spin_orbit_eV": 0.0, "states_at_fermi_level_with_spin_orbit_per_eV_per_atom": 0.9, "dimensions_of_bonding": 3, "is_polar": false, "nearest_neighbours_Å": {"Pt–Cu": 2.63, "Pd–Pd": 2.72}, "neighbours": {"Pd": "6 Pd at 2.72 Å and 6 Pt at 2.82 Å [cuboctahedron]", "Pt1": "6 Cu at 2.64 Å and 6 Pt at 2.72 Å [cuboctahedron]", "Pt2 and Pt4": "3 Cu at 2.63 Å and 9 Pt at 2.72 to 2.89 Å [cuboctahedron]", "Pt3": "3 Cu at 2.63 Å, 6 Pt at 2.72 Å and 3 Pd at 2.82 Å [cuboctahedron]", "Cu1 and Cu2": "6 Pt at 2.63 to 2.64 Å and 6 Cu at 2.72 Å [cuboctahedron]"}, "lowest_mixture_of_other_formulas": [{"formula": "Pt3Cu", "space_group": "Cmmm", "share_of_atoms": 0.333, "formation_energy_eV_per_atom": -0.141, "structure_is_from": "Alexandria"}, {"formula": "PtCu", "space_group": "R-3m", "share_of_atoms": 0.333, "formation_energy_eV_per_atom": -0.184, "structure_is_from": "the Materials Project"}, {"formula": "PdPt2Cu", "space_group": "Imma", "share_of_atoms": 0.333, "formation_energy_eV_per_atom": -0.122, "structure_is_by_analogy": true}], "energy_above_that_mixture_meV_per_atom": 19}, "notes_on_the_results": {"notes": ["Another state ties with parallel spins, which are shown by convention.", "The magnetic order is undecided, since the lowest states are too close to rank with confidence. DFT often gives a metal weak moments that the real one lacks, so this one's may not be real."]}, "run_times": {"relaxation_and_ground_state": ["The learned potential PET-MAD, first guess at the structure, which DFT may not use (12 atoms): 11 s on 4 vCPUs (AMD EPYC).", "r²SCAN single point, 4 runs (12 atoms): from 9 s (81 k-points, spin-polarised) to 28 s (338 k-points, spin-polarised, light settings) on 4 vCPUs (AMD EPYC), summing to 70 s.", "r²SCAN single point, 5 runs (spin-polarised): from 11 s (12 atoms, 392 k-points, light settings) to 44 s (24 atoms, 324 k-points) on 16 vCPUs (AMD EPYC), summing to 99 s.", "r²SCAN relaxation, 3 runs (spin-polarised, 5 steps): from 22 s (12 atoms, 392 k-points) to 63 s (24 atoms, 324 k-points) on 16 vCPUs (AMD EPYC), summing to 2.1 min.", "r²SCAN single point, 5 runs (spin-polarised, light settings): from 81 s (24 atoms, 196 k-points) to 5.3 min (48 atoms, 96 k-points) on 16 vCPUs, summing to 17 min.", "r²SCAN single point with band energies (12 atoms, 648 k-points, bands at 122 k-points, spin-polarised): 36 s on 16 vCPUs (AMD EPYC).", "r²SCAN single point with density of states (12 atoms, 144 k-points, 1,152-point k-mesh for the density of states, spin-polarised): 20 s on 16 vCPUs (AMD EPYC).", "r²SCAN+SOC single point with density of states (12 atoms, 144 k-points, 1,152-point k-mesh for the density of states): 76 s on 16 vCPUs (Intel Xeon).", "Together these used 6.2 vCPU-hours."]}}